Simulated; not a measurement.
{"material": "amorphous SiO₂/largely crystalline HfO₂ with an oxide layer of 75% Al and 25% Sn", "family": "dipole layers between amorphous silica and largely crystalline hafnia", "design": {"dopant": "Sn", "codopant": "Al", "share": 75}, "added_cations_1e14_per_cm2": {"Al": 5.44, "Sn": 1.81}, "method": "Learned potentials made this structure. NEP89 quenched the two films, and PET-MAD relaxed them, and then, with every mass set to 25 u, melted the middle of the stack at 5000 K, held it at 3200 K for 4.5 ps, cooled it to 1400 K in 9 ps and then to 100 K, and relaxed it. r²SCAN at 500 eV (PAW, Γ point, dipole correction) then relaxed it for up to 12 steps, towards 0.12 eV/Å. Atoms tagged 0 stayed where the potentials put them, and those tagged 2 moved as one body. The undoped stacks' and crystalline oxides' values were calculated beforehand in the DFT code, with the same PAW files. A threshold shift is the vacuum step of a blank, which is the same stack with a layer of HfO₂, less this stack's.", "check_against_measurements": "This method missed its check: for six elements, differences between mean shifts were 0.32 V off, where 0.25 was allowed and predicting no change gives 0.44. That supports a large change's direction, and not its size. The other quantities are unchecked. Measured with Al alone, in other stacks: +40 mV for each 10¹⁴/cm² (Suarez-Segovia et al., IEEE Electron Device Letters), and +0.12 V for 0.56 nm of its oxide (Zheng et al., IEEE Transactions on Electron Devices, 2022). No measured shift was compared for Sn.", "limits": "There is no silicon channel, gate metal or fixed charge, and the layer was put at the interface by hand. The potentials have no explicit long-range electrostatics. PET-MAD's energies favour large dipoles more than r²SCAN's do, so it probably exaggerates differences between layers. The slab's free faces can set its gap. The melt's height is fixed by an assumed volume for each oxide, which the added thickness mostly repeats.", "note": "This is one small glass. Its step scatters from glass to glass by 0.6 to 1.2 V, depending on the layer, so only the mean of many is a prediction. A state's shares are as the DFT code divides it among the atoms, and another division would give other shares.", "zero_of_the_shifts": "The blank only adds HfO₂ to HfO₂, which should shift nothing, yet its vacuum step lies 0.26 ± 0.05 V from that of the stack with no layer, for an unknown cause. So the zero of these shifts is unsure by about that much, and those from the blank were mostly more negative than the measured ones. This layer's mean shift is negative from the blank and positive from the stack with no layer, so the calculation doesn't show which way it moves a threshold.", "threshold_shift_of_all_cells_V": {"mean": -0.05, "standard_error": 0.076, "cells": 117, "mean_from_the_stack_with_no_layer": 0.253}, "left_out_of_the_mean_because": "the gap was under 0.2 eV", "r2SCAN": {"vacuum_step_hafnia_less_silica_eV": -1.672, "slab_gap_eV": 0.014, "highest_filled_state_shares": {"O": 0.96, "Si": 0.03, "Hf": 0.0, "Al": 0.01, "Sn": 0.01}, "lowest_empty_state_shares": {"O": 0.96, "Si": 0.01, "Hf": 0.02, "Al": 0.01, "Sn": 0.0}, "threshold_shift_V": 1.125, "largest_force_left_eV_per_angstrom": 0.066, "dopants": {"Al": {"effective_coordination_number": 4.06, "oxygen_bond_angstrom": 1.787, "share_of_its_oxygens_on_Si": 0.43, "share_of_its_oxygens_on_Hf": 0.48}, "Sn": {"effective_coordination_number": 3.36, "oxygen_bond_angstrom": 1.998, "share_of_its_oxygens_on_Si": 0.57, "share_of_its_oxygens_on_Hf": 0.29}}, "Si_O_Si_bridges": 39, "oxygens_on_one_Si": 18, "O_O_bonds": 0}, "structure_from_the_learned_potentials": {"cell_angstrom": [10.5, 10.5, 29.0], "elements": "O O Si Si O O O O O Si O O O Si Si Si O O Si O Si O O Si O Si O Si O O O O O O O Si Si O Si O Si Si Si O O O Si Si O Si O O O O Si O O Si O O O O O O Si O O O O O Si O Hf O O O O Hf Hf Hf O O O O O Hf O Hf O Hf O O O O Hf Hf O O Hf O O O Hf Hf Hf O O O O Hf O O Hf O O Hf Hf O O O O O O O O Hf O Hf O O O O Hf O O O Hf Hf O Hf O O Hf O O Al Al Sn O O Al O O O O O O O O Al Sn Al O Al O", "tags": "010111000101001111101011001110110110000000100001010000011011101101010011221212221111212121112222121211121222112221121122122111121112122122211212111111111111111111111", "positions_angstrom": [[4.548, 9.423, 6.399], [9.871, 3.486, 9.442], [1.286, 8.733, 9.008], [0.358, 2.263, 9.964], [4.124, 3.168, 10.831], [3.37, 0.764, 10.672], [8.358, 1.677, 8.569], [8.595, 7.397, 7.862], [8.01, 4.345, 7.674], [4.173, 6.318, 10.383], [7.079, 8.586, 5.909], [9.922, 1.101, 10.603], [4.397, 6.359, 8.786], [4.321, 5.8, 7.289], [4.751, 8.511, 12.316], [3.292, 0.414, 12.258], [9.109, 9.033, 10.037], [3.036, 3.089, 15.915], [6.436, 4.974, 16.466], [0.946, 1.65, 8.551], [9.36, 7.576, 9.307], [2.76, 8.645, 8.32], [5.881, 1.351, 9.781], [6.144, 4.913, 12.457], [8.089, 6.135, 5.683], [7.242, 4.876, 6.33], [9.293, 7.002, 12.894], [4.315, 1.877, 9.92], [6.021, 7.904, 13.03], [6.336, 0.711, 5.427], [4.323, 7.883, 10.882], [2.663, 5.737, 10.532], [6.229, 2.314, 7.467], [7.774, 5.082, 12.243], [5.45, 5.461, 13.815], [0.662, 1.818, 6.94], [0.393, 9.435, 6.333], [3.767, 2.085, 8.401], [6.037, 2.273, 5.869], [2.039, 2.406, 6.364], [8.977, 3.139, 8.138], [6.831, 1.205, 8.467], [10.076, 10.035, 10.928], [0.237, 0.528, 6.034], [6.647, 10.227, 7.846], [4.456, 2.57, 5.728], [3.451, 2.866, 6.984], [9.088, 5.892, 11.742], [1.895, 8.942, 5.892], [1.572, 5.707, 11.791], [9.952, 2.892, 6.855], [6.951, 3.549, 5.357], [3.434, 4.455, 7.266], [9.718, 8.455, 5.74], [8.378, 7.651, 6.275], [5.353, 5.509, 11.166], [1.426, 2.714, 11.028], [3.227, 8.516, 6.746], [2.061, 10.085, 12.819], [0.023, 5.148, 11.579], [3.268, 1.822, 13.203], [3.613, 6.975, 6.419], [0.665, 8.117, 14.556], [6.095, 3.274, 12.652], [6.135, 9.835, 6.349], [8.698, 6.492, 10.289], [0.512, 7.299, 9.185], [9.065, 6.721, 15.545], [0.296, 9.447, 7.946], [5.799, 5.492, 6.723], [9.675, 7.629, 14.296], [1.083, 9.562, 10.39], [1.576, 0.061, 22.113], [5.41, 8.815, 21.634], [9.531, 10.384, 19.664], [0.207, 0.065, 23.586], [1.459, 7.154, 19.978], [9.413, 1.81, 23.213], [1.575, 7.061, 22.112], [9.413, 8.809, 23.216], [3.77, 2.421, 18.608], [3.774, 0.388, 16.338], [4.307, 10.47, 19.339], [9.049, 8.833, 17.687], [5.456, 7.064, 23.592], [7.552, 8.327, 16.26], [8.267, 0.06, 23.641], [7.847, 5.391, 19.595], [2.687, 1.811, 21.829], [0.744, 5.31, 19.464], [6.563, 9.048, 17.929], [6.228, 1.242, 17.695], [0.208, 7.064, 23.586], [8.267, 3.561, 23.64], [4.16, 8.809, 23.217], [6.824, 7.061, 22.118], [5.712, 8.991, 15.526], [0.16, 5.317, 21.629], [2.723, 0.274, 18.133], [7.935, 1.811, 21.83], [6.685, 7.017, 20.004], [9.564, 4.378, 18.814], [9.565, 5.198, 16.822], [1.575, 3.561, 22.112], [5.442, 8.718, 19.512], [8.267, 7.06, 23.643], [5.456, 0.063, 23.59], [7.936, 5.312, 21.829], [5.111, 4.465, 17.143], [5.469, 1.841, 19.424], [7.938, 8.81, 21.83], [5.456, 3.563, 23.592], [4.159, 5.31, 23.218], [3.353, 6.994, 15.924], [1.227, 3.425, 20.048], [4.16, 1.81, 23.219], [8.018, 0.126, 18.239], [7.601, 5.284, 17.613], [0.161, 8.815, 21.629], [5.409, 5.316, 21.635], [2.506, 5.082, 18.221], [0.207, 3.562, 23.584], [3.015, 3.562, 23.64], [9.691, 9.942, 12.5], [2.322, 4.668, 12.785], [0.166, 1.678, 19.488], [6.782, 3.555, 19.963], [6.825, 0.06, 22.118], [6.782, 0.156, 19.996], [0.451, 6.397, 17.618], [9.376, 6.782, 19.71], [3.015, 0.06, 23.641], [2.524, 7.102, 17.634], [0.16, 1.816, 21.627], [2.689, 8.811, 21.826], [1.564, 0.313, 19.953], [9.412, 5.311, 23.214], [6.824, 3.561, 22.118], [5.409, 1.816, 21.634], [4.935, 7.208, 14.705], [4.045, 7.693, 18.722], [3.014, 7.061, 23.639], [10.402, 8.522, 19.264], [2.688, 5.311, 21.828], [1.387, 7.245, 12.135], [10.472, 2.022, 16.528], [3.494, 3.781, 17.44], [7.01, 2.475, 14.164], [6.391, 6.564, 16.027], [4.712, 10.126, 12.44], [5.698, 0.199, 16.198], [7.637, 0.034, 16.068], [1.254, 1.624, 17.715], [10.433, 0.962, 15.18], [7.294, 3.974, 15.492], [5.472, 1.505, 14.945], [8.607, 8.863, 14.557], [10.377, 3.686, 16.053], [9.264, 1.716, 17.867], [3.686, 1.782, 15.06], [8.942, 0.3, 14.175], [2.796, 3.209, 11.984], [3.562, 8.027, 13.407], [1.83, 8.424, 13.286], [1.597, 9.004, 17.972]]}, "structure_after_r2SCAN": {"cell_angstrom": [10.5, 10.5, 29.0], "elements": "O O Si Si O O O O O Si O O O Si Si Si O O Si O Si O O Si O Si O Si O O O O O O O Si Si O Si O Si Si Si O O O Si Si O Si O O O O Si O O Si O O O O O O Si O O O O O Si O Hf O O O O Hf Hf Hf O O O O O Hf O Hf O Hf O O O O Hf Hf O O Hf O O O Hf Hf Hf O O O O Hf O O Hf O O Hf Hf O O O O O O O O Hf O Hf O O O O Hf O O O Hf Hf O Hf O O Hf O O Al Al Sn O O Al O O O O O O O O Al Sn Al O Al O", "tags": "010111000101001111101011001110110110000000100001010000011011101101010011221212221111212121112222121211121222112221121122122111121112122122211212111111111111111111111", "positions_angstrom": [[4.548, 9.423, 6.399], [9.866, 3.429, 9.476], [1.286, 8.733, 9.008], [0.333, 2.18, 9.975], [4.104, 3.038, 10.892], [3.483, 0.608, 10.646], [8.358, 1.677, 8.569], [8.595, 7.397, 7.862], [8.01, 4.345, 7.674], [4.411, 6.105, 10.361], [7.079, 8.586, 5.909], [9.879, 1.017, 10.612], [4.397, 6.359, 8.786], [4.321, 5.8, 7.289], [5.001, 8.333, 12.358], [3.5, 0.205, 12.216], [9.109, 8.957, 10.071], [3.465, 2.736, 15.909], [6.848, 4.619, 16.408], [0.946, 1.65, 8.551], [9.368, 7.529, 9.292], [2.76, 8.645, 8.32], [5.904, 1.348, 9.793], [6.4, 4.613, 12.236], [8.089, 6.135, 5.683], [7.242, 4.876, 6.33], [9.533, 6.678, 12.839], [4.331, 1.8, 9.895], [6.327, 7.789, 13.079], [6.336, 0.711, 5.427], [4.615, 7.61, 10.978], [2.933, 5.468, 10.594], [6.229, 2.314, 7.467], [8.033, 4.744, 12.087], [5.685, 5.314, 13.515], [0.662, 1.818, 6.94], [0.393, 9.435, 6.333], [3.767, 2.085, 8.401], [6.037, 2.273, 5.869], [2.039, 2.406, 6.364], [8.977, 3.139, 8.138], [6.831, 1.205, 8.467], [10.108, 9.949, 10.92], [0.237, 0.528, 6.034], [6.647, 10.227, 7.846], [4.456, 2.57, 5.728], [3.451, 2.866, 6.984], [9.285, 5.667, 11.609], [1.895, 8.942, 5.892], [1.765, 5.499, 11.752], [9.952, 2.892, 6.855], [6.951, 3.549, 5.357], [3.434, 4.455, 7.266], [9.718, 8.455, 5.74], [8.378, 7.651, 6.275], [5.664, 5.211, 10.906], [1.436, 2.505, 11.081], [3.227, 8.516, 6.746], [2.31, 9.833, 12.781], [0.247, 5.002, 11.392], [3.478, 1.576, 13.209], [3.613, 6.975, 6.419], [0.991, 7.734, 14.492], [6.268, 3.012, 12.569], [6.135, 9.835, 6.349], [8.782, 6.378, 10.255], [0.512, 7.299, 9.185], [9.441, 6.309, 15.484], [0.296, 9.447, 7.946], [5.799, 5.492, 6.723], [10.003, 7.243, 14.242], [1.119, 9.546, 10.391], [2.093, -0.41, 22.046], [5.928, 8.344, 21.567], [10.004, 9.92, 19.6], [0.725, -0.407, 23.519], [1.936, 6.689, 19.89], [9.93, 1.339, 23.146], [2.092, 6.59, 22.045], [9.93, 8.338, 23.149], [4.246, 2.011, 18.579], [4.199, 0.044, 16.27], [4.779, 10.031, 19.268], [9.446, 8.372, 17.64], [5.973, 6.593, 23.525], [7.983, 7.889, 16.225], [8.785, -0.411, 23.575], [8.282, 4.92, 19.52], [3.205, 1.34, 21.762], [1.187, 4.835, 19.416], [6.969, 8.628, 17.826], [6.69, 0.831, 17.649], [0.726, 6.592, 23.52], [8.785, 3.09, 23.573], [4.677, 8.338, 23.15], [7.342, 6.59, 22.051], [6.068, 8.643, 15.5], [0.678, 4.845, 21.562], [3.167, -0.2, 18.093], [8.453, 1.34, 21.763], [7.15, 6.57, 19.922], [9.991, 3.963, 18.716], [10.018, 4.782, 16.752], [2.093, 3.09, 22.046], [5.913, 8.281, 19.465], [8.784, 6.589, 23.576], [5.973, -0.408, 23.524], [8.454, 4.841, 21.762], [5.546, 4.1, 17.118], [5.92, 1.388, 19.386], [8.456, 8.339, 21.763], [5.974, 3.092, 23.525], [4.677, 4.839, 23.151], [3.702, 6.559, 15.897], [1.676, 2.956, 19.972], [4.678, 1.338, 23.152], [8.482, -0.306, 18.194], [8.037, 4.946, 17.513], [0.678, 8.344, 21.563], [5.927, 4.844, 21.568], [2.967, 4.646, 18.227], [0.725, 3.091, 23.518], [3.532, 3.09, 23.573], [9.9, 9.77, 12.502], [2.366, 4.449, 12.837], [0.648, 1.207, 19.448], [7.274, 3.094, 19.893], [7.342, -0.411, 22.052], [7.267, -0.319, 19.922], [0.903, 5.946, 17.552], [9.821, 6.342, 19.674], [3.533, -0.411, 23.574], [2.95, 6.661, 17.664], [0.678, 1.344, 21.56], [3.206, 8.34, 21.759], [2.06, -0.147, 19.89], [9.929, 4.84, 23.148], [7.341, 3.09, 22.051], [5.926, 1.345, 21.567], [5.222, 6.884, 14.71], [4.526, 7.268, 18.654], [3.532, 6.589, 23.572], [10.846, 8.057, 19.242], [3.205, 4.84, 21.761], [1.672, 7.06, 12.045], [10.91, 1.587, 16.51], [3.965, 3.374, 17.456], [7.363, 2.196, 13.98], [6.735, 6.186, 15.908], [4.945, 9.945, 12.363], [6.127, -0.105, 16.141], [8.037, -0.373, 16.008], [1.718, 1.166, 17.655], [10.822, 0.484, 15.199], [7.612, 3.671, 15.337], [5.865, 1.177, 14.851], [8.963, 8.479, 14.527], [10.76, 3.231, 15.988], [9.718, 1.287, 17.853], [4.09, 1.431, 15.02], [9.243, -0.027, 14.241], [2.806, 2.952, 12.076], [3.852, 7.838, 13.464], [2.114, 8.188, 13.254], [2.037, 8.552, 17.922]]}, "run_times": ["melt and quench of 2 cells with the learned potential PET-MAD, 64 runs (165 atoms): 2,051 to 6,573 s each on 4 vCPUs (AMD EPYC, Intel Xeon).", "r²SCAN relaxation, 127 runs (165 atoms): 98 to 1,062 s each on 16 vCPUs (AMD EPYC, Intel Xeon).", "HSE06 single point, 3 runs (165 atoms): 389 to 684 s each on 16 vCPUs (AMD EPYC)."]}